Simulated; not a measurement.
{"material": "amorphous B₅₃Mg₂₇Zr₂₀ oxide", "family": "silicate glasses and oxynitrides", "design": {"base": "B", "second": "Zr", "second_percent": 20, "third": "Mg", "third_percent": 27, "fourth": null, "fourth_percent": 0, "nitrogen": 0}, "nominal_atomic_percent": {"B": 21.5, "Mg": 10.95, "O": 59.43, "Zr": 8.11}, "method": "One cell of this glass, which learned potentials quenched from the melt and DFT then relaxed. One cell's values scatter about the glass's. Springs kept the hot anions from pairing. So fast a quench leaves more disorder than a real glass has, and the composition may really crystallise or unmix. VASP then calculated the cells in r²SCAN+rVV10 at one k-point, without spin. A cell counts as relaxed if no force is over 0.15 eV/Å. A learned potential proposes how the ions follow a strain or a field, and directions in which it slides are pinned. That can leave one cell's modulus a fifth too high. The moduli are Voigt's averages, an upper bound. Neighbours are counted within 1.32 times the cation's usual distance to its three nearest anions, and their means are over the cations. The mean bond length averages each kind of bond's median. The formation energy is from the elements' crystals and molecules, whose runs had their own cutoff and k-meshes, with no correction. The electrons' responses are plain r²SCAN's. The spectrum is of independent electrons on a finer mesh, with the empty bands raised by HSE06's shift. Tauc's line is fitted where α is 30,000 to 200,000 per cm, and no gap is given where it ends well below the cells' lowest transitions. The index is at 633 nm, from ε∞ in a finite field, with that spectrum's dispersion.", "check_against_measurements": {"summary": "Against measurements on dense films and bulk glasses of oxides and oxynitrides, this method's mean error, and its root-mean-square error in a change, were: density 1% low and 5% (45 cases); Young's modulus 18% low and 21% (29 cases); index 1% high and 3% (34 cases); dielectric constant κ 3% low and 37% (76 cases); Tauc gap 13% low and 23% (31 cases, and 1 with no value). Over amorphous materials of all sorts, they were 1% high and 2% for 50 bond lengths, and 1% high and 13% for 53 coordination numbers. No formation energy or thermal conductivity was compared.", "properties": {"density": {"bar": "met", "least_change_taken_as_resolved": "12%"}, "Young's modulus": {"bar": "missed, with an error in a change of 21% (23% among films), against a bar of 11% and 64% for predicting no change", "least_change_taken_as_resolved": "26%"}, "refractive index": {"bar": "missed, with an error in a change of 4.1% among films, against a bar of 3.5% and 19% for predicting no change", "least_change_taken_as_resolved": "7%"}, "dielectric constant κ": {"bar": "missed, with an error in a change of 37% (45% among films), against a bar of 15% and 90% for predicting no change", "least_change_taken_as_resolved": "57%"}, "Tauc gap": {"bar": "missed, with an error in a change of 23%, against a bar of 9% and 39% for predicting no change", "least_change_taken_as_resolved": "26%"}, "mean bond length": {"bar": "missed, with an error in a change of 2.7% among films, against a bar of 2% and 22% for predicting no change", "least_change_taken_as_resolved": "4%"}, "mean coordination number": {"bar": "missed, with an error in a change of 13% (15% among films), against a bar of 10% and 69% for predicting no change", "least_change_taken_as_resolved": "17%"}}}, "atoms_in_the_cell": {"B": 22, "Mg": 11, "O": 60, "Zr": 8}, "density_g_per_cm3": 3.18, "youngs_modulus_gpa": 86.452, "mean_coordination": 4.268, "mean_bond_length_angstrom": 1.808, "formation_energy_ev_per_atom": -2.91, "static_dielectric_constant": 8.467, "refractive_index": 1.72, "tauc_gap_ev": 5.745, "bulk_modulus_gpa": 68.062, "shear_modulus_gpa": 33.553, "electronic_dielectric_constant": 2.899, "hse06_gap_between_levels_at_gamma_ev": 5.495, "failures": [], "structure_from_the_learned_potential": {"cubic_cell_side_angstrom": 10.491, "positions_angstrom": {"B": [[0.189, 9.049, 1.672], [9.986, 6.232, 7.717], [4.443, 9.835, 9.803], [7.502, 4.679, 3.942], [9.641, 8.62, 4.703], [6.426, 1.51, 2.528], [2.656, 4.456, 0.398], [5.424, 2.961, 7.632], [2.136, 1.54, 4.288], [4.375, 9.623, 6.462], [8.939, 2.332, 8.417], [2.66, 9.482, 1.904], [4.1, 7.464, 2.011], [9.177, 8.554, 8.012], [0.541, 1.756, 9.504], [8.637, 1.726, 3.692], [0.389, 2.154, 2.717], [6.238, 6.204, 6.526], [0.481, 4.227, 6.502], [2.044, 5.768, 5.766], [7.111, 6.718, 0.324], [6.541, 0.092, 0.543]], "Mg": [[4.049, 1.475, 0.844], [9.28, 0.997, 0.819], [10.108, 6.19, 4.601], [2.359, 4.365, 3.089], [6.894, 4.76, 8.928], [6.406, 8.348, 8.392], [5.026, 10.028, 3.437], [2.771, 3.65, 8.182], [10.323, 1.018, 5.813], [8.63, 8.659, 0.275], [3.679, 7.405, 8.074]], "O": [[1.473, 0.396, 4.609], [7.048, 5.165, 6.959], [0.18, 7.762, 1.107], [5.462, 6.812, 7.489], [6.277, 6.629, 5.237], [1.54, 5.521, 4.512], [6.306, 2.301, 6.71], [8.028, 9.179, 7.571], [1.479, 2.38, 8.807], [3.539, 3.504, 0.825], [1.719, 5.009, 1.273], [1.811, 4.623, 6.672], [0.058, 2.358, 1.494], [9.527, 7.423, 7.259], [0.452, 8.132, 4.761], [3.171, 1.933, 5.008], [2.649, 5.026, 9.632], [10.335, 5.892, 8.967], [7.333, 7.489, 1.441], [4.957, 8.089, 2.871], [6.734, 3.825, 4.673], [6.338, 0.152, 1.916], [7.717, 10.434, 10.444], [5.614, 3.271, 8.9], [2.534, 6.915, 6.26], [4.275, 3.371, 6.955], [3.985, 9.64, 5.142], [8.845, 1.493, 7.334], [9.999, 1.731, 3.72], [5.375, 0.284, 10.288], [7.894, 1.808, 2.578], [8.821, 7.672, 4.134], [7.556, 7.256, 9.628], [6.73, 9.376, 4.478], [10.051, 5.304, 6.644], [8.155, 1.656, 4.978], [5.598, 9.875, 6.965], [1.676, 2.419, 3.278], [9.659, 2.122, 9.556], [6.931, 5.353, 2.909], [3.306, 9.246, 7.291], [2.05, 7.775, 9.18], [0.684, 0.538, 10.13], [8.791, 4.72, 4.389], [5.768, 2.468, 1.663], [0.9, 10.117, 7.01], [9.907, 8.895, 9.095], [5.728, 1.396, 3.818], [10.456, 3.075, 6.122], [8.368, 3.563, 8.286], [4.28, 4.141, 3.531], [4.243, 6.174, 1.65], [6.566, 5.437, 0.281], [9.522, 9.704, 1.714], [2.987, 8.16, 1.557], [9.273, 9.806, 5.237], [4.789, 8.594, 9.45], [1.326, 9.708, 2.059], [3.534, 10.479, 2.154], [3.211, 10.423, 9.802]], "Zr": [[6.84, 7.527, 3.547], [5.347, 4.462, 1.74], [1.139, 6.506, 10.364], [7.387, 10.433, 6.002], [1.496, 9.719, 8.876], [4.913, 2.872, 4.97], [1.987, 9.169, 5.611], [8.165, 3.462, 6.218]]}}, "structure_relaxed_by_dft": {"cubic_cell_side_angstrom": 10.465, "positions_angstrom": {"B": [[0.169, 9.043, 1.698], [9.945, 6.2, 7.683], [4.424, 9.806, 9.796], [7.496, 4.667, 3.919], [9.613, 8.61, 4.682], [6.418, 1.5, 2.527], [2.642, 4.45, 0.392], [5.433, 2.922, 7.627], [2.145, 1.528, 4.276], [4.358, 9.598, 6.465], [8.916, 2.316, 8.407], [2.645, 9.486, 1.906], [4.082, 7.46, 1.992], [9.152, 8.527, 7.979], [0.541, 1.746, 9.515], [8.635, 1.726, 3.67], [0.415, 2.158, 2.691], [6.219, 6.185, 6.504], [0.494, 4.198, 6.476], [2.046, 5.759, 5.755], [7.083, 6.718, 0.308], [6.532, 0.095, 0.544]], "Mg": [[4.018, 1.485, 0.829], [9.251, 1.01, 0.837], [10.094, 6.184, 4.544], [2.359, 4.364, 3.081], [6.894, 4.741, 8.907], [6.377, 8.346, 8.36], [5.014, 10.011, 3.444], [2.767, 3.634, 8.171], [10.315, 1.0, 5.802], [8.615, 8.649, 0.271], [3.664, 7.373, 8.085]], "O": [[1.475, 0.388, 4.601], [7.038, 5.155, 6.95], [0.164, 7.755, 1.12], [5.439, 6.81, 7.455], [6.258, 6.589, 5.205], [1.54, 5.505, 4.499], [6.311, 2.266, 6.691], [8.004, 9.156, 7.543], [1.487, 2.362, 8.816], [3.527, 3.493, 0.804], [1.712, 5.003, 1.281], [1.818, 4.612, 6.661], [0.086, 2.374, 1.465], [9.506, 7.4, 7.218], [0.451, 8.108, 4.728], [3.178, 1.921, 5.007], [2.627, 5.022, 9.598], [10.268, 5.858, 8.941], [7.303, 7.483, 1.433], [4.932, 8.082, 2.864], [6.725, 3.829, 4.668], [6.339, 0.14, 1.923], [7.707, 10.424, 10.409], [5.634, 3.235, 8.896], [2.525, 6.91, 6.254], [4.282, 3.353, 6.954], [3.974, 9.605, 5.139], [8.837, 1.478, 7.319], [9.998, 1.733, 3.691], [5.354, 0.283, 10.279], [7.89, 1.809, 2.555], [8.793, 7.657, 4.111], [7.533, 7.265, 9.592], [6.708, 9.356, 4.48], [10.024, 5.268, 6.611], [8.155, 1.664, 4.957], [5.579, 9.862, 6.969], [1.699, 2.414, 3.261], [9.63, 2.114, 9.55], [6.932, 5.331, 2.875], [3.287, 9.219, 7.296], [2.029, 7.745, 9.174], [0.658, 0.512, 10.13], [8.79, 4.71, 4.364], [5.747, 2.455, 1.668], [0.887, 10.083, 6.992], [9.879, 8.86, 9.072], [5.734, 1.39, 3.828], [10.453, 3.042, 6.098], [8.352, 3.551, 8.264], [4.272, 4.136, 3.518], [4.233, 6.166, 1.627], [6.54, 5.435, 0.258], [9.47, 9.693, 1.743], [2.973, 8.164, 1.542], [9.246, 9.792, 5.225], [4.775, 8.562, 9.445], [1.31, 9.705, 2.072], [3.523, 0.019, 2.165], [3.188, 10.397, 9.805]], "Zr": [[6.821, 7.523, 3.535], [5.342, 4.458, 1.725], [1.093, 6.481, 10.342], [7.358, 10.442, 6.007], [1.486, 9.69, 8.861], [4.907, 2.873, 4.965], [1.98, 9.127, 5.601], [8.171, 3.46, 6.194]]}}, "run_times": ["melt and quench on the learned potential PET-MAD-S 1.6 (with VASP's single points, to correct its pressure), 6 runs (96 to 104 atoms): 5,389 to 5,740 s each on 4 vCPUs (AMD EPYC).", "r²SCAN+rVV10 relaxation in VASP, 6 runs (96 to 104 atoms): 192 to 719 s each on 16 vCPUs (AMD EPYC, Intel Xeon).", "r²SCAN response to a field in VASP, 4 runs (96 to 101 atoms): 526 to 4,315 s each on 16 vCPUs (AMD EPYC, Intel Xeon).", "r²SCAN+rVV10 force constants in VASP, 4 runs (96 to 101 atoms): 432 to 526 s each on 16 vCPUs (AMD EPYC, Intel Xeon).", "r²SCAN+rVV10 elastic constants in VASP, 4 runs (96 to 101 atoms): 574 to 4,139 s each on 16 vCPUs (AMD EPYC, Intel Xeon).", "HSE06 levels in VASP, 4 runs (96 to 101 atoms): 116 to 150 s each on 16 vCPUs (AMD EPYC, Intel Xeon).", "r²SCAN optical spectrum in VASP, 4 runs (96 to 101 atoms): 389 to 494 s each on 16 vCPUs (AMD EPYC, Intel Xeon).", "r²SCAN+rVV10 elastic constants in VASP, with no result, 2 runs: 940 to 1,005 s each on 16 vCPUs (AMD EPYC)."]}